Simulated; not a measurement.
{"formula": "Y6CoI10", "space_group": "P-1", "property": "magnetic ground state among collinear orders", "method": {"name": "r²SCAN+rVV10", "program": "dft", "known_error": "On insulators without a U in our tests, it told rightly whether a magnet has a net moment or is an antiferromagnet in 124 of 135, missed measured ordered moments by 0.4 μB on average, and gave an order to 9 of 22 that really have none. Its competing phases and elements may have used one too. Put on one zero, their energies agreed within 0.13 meV per atom in nine of ten, but about one magnetic run in fifty ended in another state."}, "notes": ["The moments are spins alone, and a site's is that within a sphere whose radius is about 0.4 of its atom's shortest bond.", "A label such as Y1 counts that element's sites, in the structure's order.", "The values with spin–orbit coupling rest on a further run, with no atom moved and the spins started along c. All the others leave it out.", "Without a U, the gap in r²SCAN+rVV10 of a compound with moments on an open d shell can be several times too narrow."], "caution": "Some of these results are doubtful; see the notes after them.", "values": {"magnetic_order": "ferrimagnetic", "kind_of_order_is_decided_in_this_method": false, "net_moment_μB_per_formula_unit": 1.0, "magnetisation_T": 0.019, "site_moments_μB": {"Y1": 0.09, "Y2": 0.06, "Y3": 0.06, "Co": -0.5}, "with_spin_orbit": {"sizes_of_spin_moments_μB": {"Co": 0.5}, "net_spin_moment_μB_per_formula_unit": 1.0}, "without_it_on_the_same_k_points": {"sizes_of_spin_moments_μB": {"Co": 0.5}, "net_spin_moment_μB_per_formula_unit": 1.0}, "list_of_orders": [{"order": "spins opposed in none of the Co–Co pairs at 7.58 Å, all at 9.44 Å and all at 9.56 Å", "energy_meV_per_magnetic_atom": 0.0}, {"order": "parallel spins on Co", "energy_meV_per_magnetic_atom": 0}, {"order": "spins opposed in none of the Co–Co pairs at 7.58 Å, none at 9.44 Å and all at 9.56 Å", "energy_meV_per_magnetic_atom": 0.0}, {"order": "spins opposed in none of the Co–Co pairs at 7.58 Å, all at 9.44 Å and none at 9.56 Å", "energy_meV_per_magnetic_atom": 0.1}, {"order": "spins opposed in all of the Co–Co pairs at 7.58 Å, all at 9.44 Å and all at 9.56 Å", "energy_meV_per_magnetic_atom": 1.2}]}, "structure": {"cell": {"a": 7.581, "b": 9.44, "c": 9.558, "alpha": 107.65, "beta": 97.23, "gamma": 104.99}, "sites": [["Y", "2i", 0.0295, 0.7266, 0.9195], ["Y", "2i", 0.113, 0.0401, 0.7577], ["Y", "2i", 0.3517, 0.1257, 0.1661], ["Co", "1a", 0, 0, 0], ["I", "2i", 0.0872, 0.3741, 0.8164], ["I", "2i", 0.2112, 0.7325, 0.6447], ["I", "2i", 0.2699, 0.0918, 0.4679], ["I", "2i", 0.3591, 0.4607, 0.2772], ["I", "2i", 0.451, 0.8084, 0.0934]], "relaxed_in": "r²SCAN+rVV10", "starting_structure": "a calculated one from the Materials Project"}, "ground_state": {"method": "r²SCAN+rVV10", "program": "dft", "energy_above_hull_meV_per_atom": 1}, "notes_on_the_results": {"notes": ["By their coarse meshes of k-points, the list's energies can be several meV off.", "The magnetic order is undecided, since the lowest states are too close to rank with confidence. One of them has opposed spins and no net moment, and the values are for another. The largest moments, on Co, are outweighed by an opposed spin that is spread over the other atoms and between them.", "This is the lowest state found from 13 collinear starts. The list's distances and energies, per Co, are from rougher runs with fewer k-points, on the structure relaxed from parallel spins. With the full k-points, and relaxed only where that promised a gain, the best other state lies within 0.1 meV per Co of it. The gap depends on the order: in r²SCAN+rVV10 and on the same k-points, another state, with opposed spins and no net moment, has a gap that is 0.10 eV wider. The list leaves out further states, from +1.2 up."]}}